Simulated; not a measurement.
{"formula": "SrB2S4", "space_group": "Cc", "property": "orbital make-up of the electronic states", "method": {"name": "r²SCAN, with Löwdin's projections of the states", "program": "our DFT code", "known_error": "In our tests on 61 crystals, our DFT code and VASP agreed within 0.05 eV on a centre and 1 point on a share nine times in ten, but another choice of orbitals often changes a share by 10 to 60% of itself, and typically moves a centre by 0.1 eV, or by 0.3 for an early metal's d and 0.7 for a metal's p."}, "notes": ["Our DFT code projects the states on free atoms' orbitals, made orthogonal by Löwdin's method, and our own script averages over energy, so counts and shares are approximate.", "A shell's centre is the mean energy of the middle 80% of its filled states, over all its element's atoms, and its marks are the means around their 10% and 90% points. Its count includes its share of the bonds, so a formally empty shell has one too.", "Energies are from the valence-band top, and states are counted down to −17 eV. A shell may have gaps between its marks, so its centre is a mean and needn't be a level. Weight in a distant band can pull a mark far out, and the centre too.", "The shares of the highest filled and the lowest empty state are means over any states that are degenerate with them. Those within 0.3 eV can differ, since a flatter band nearby can outweigh that state.", "The rest of the states lies in shells that aren't named, such as most elements' outer s, or in no orbital, as between the atoms. Most metals' empty p shells aren't projected on, so their neighbours' counts and shares take in part of that weight.", "The empty d shell of Sr is projected on for the shares, and not for the counts.", "The d shell of Sr is wide enough to take in part of the neighbours' states, so its weight in the filled states can be too high.", "The remaining notes are on the crystal's structure and ground state.", "The gap in r²SCAN is typically 20 to 30% too narrow, by our tests."], "structure": {"cell": {"a": 6.527, "b": 15.274, "c": 6.018, "beta": 109.6}, "sites": [["Sr", "4a", 0, 0.157, 0], ["B", "4a", 0.0759, 0.4813, 0.8921], ["B", "4a", 0.3023, 0.1357, 0.5715], ["S", "4a", 0.0993, 0.2189, 0.5142], ["S", "4a", 0.2606, 0.4921, 0.7073], ["S", "4a", 0.3189, 0.0555, 0.7965], ["S", "4a", 0.4671, 0.1373, 0.381]], "relaxed_in": "r²SCAN", "starting_structure": "a guess, made by putting other elements into another crystal's structure, and relaxing or resizing it with learned potentials"}, "values": {"filled_shells": {"B 2p": {"electrons_per_atom": 2.3, "centre_eV": null, "lower_mark_eV": null, "upper_mark_eV": -2.0}, "S 3p": {"electrons_per_atom": 4.5, "centre_eV": -2.49, "lower_mark_eV": -6.2, "upper_mark_eV": -0.5}}, "shares_within_0.3_eV_of_the_valence_band_top_percent": {"S 3p": 93, "Sr 4d": 3, "B 2p": 2, "the rest": 2}, "shares_within_0.3_eV_of_the_conduction_band_bottom_percent": {"B 2p": 40, "Sr 4d": 25, "S 3p": 19, "the rest": 16}, "shares_of_the_highest_filled_state_percent": {"S 3p": 94, "Sr 4d": 3, "B 2p": 1, "the rest": 2}, "shares_of_the_lowest_empty_state_percent": {"B 2p": 41, "Sr 4d": 28, "S 3p": 17, "the rest": 14}}, "ground_state": {"method": "r²SCAN", "program": "our DFT code", "energy_above_hull_meV_per_atom": 9, "magnetic_order": "none"}, "notes_on_the_results": {"notes": ["Part of B 2p lies far down, among the s bands, which pull its lower mark down to −13.1 eV, and can pull its centre too, which comes out at −6.32 eV, so neither is given as a value.", "The remaining notes are on the crystal's structure and ground state.", "The crystal lies 9 meV per atom above another structure of this formula, a measured one (COD 4027828) in space group P2_1/c."]}, "run_times": {"this_property": ["Our DFT code, r²SCAN single point with density of states, 2 runs (14 atoms, 5×5×5 k-mesh, 10×10×10 k-mesh for the density of states): 64 s each on 16 vCPUs (AMD EPYC).", "Of these, the runs added for the analysis of the shells (methods run: r²SCAN) used 17 vCPU-minutes.", "Of these, the runs added for the analysis of the band edges (methods run: r²SCAN) used 17 vCPU-minutes.", "A calculation may also rest on runs that weren't added for it."]}}